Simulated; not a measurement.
{"material": "Ag(111) on HfSiO₄(101) (zircon structure)", "family": "metal films on oxides and halides", "design": {"metal": "Ag(111)", "substrate": "HfSiO4(101)"}, "interface": "Ag(111) on HfSiO₄(101) (zircon structure)", "metal_structure": "fcc", "model": "A clean film on a clean face, at 0 K. It is strained to a common cell with at least six of its atoms to a layer, and never to a smaller one or a multiple of that, even where the two lattices match, so it usually meets the face at many different sites. The work of adhesion is the work to part them, or twice the metal's surface energy if that is less. The contact angle follows from it by the Young–Dupré equation.", "method": "r²SCAN+rVV10 with PAW at 450 eV, in the DFT code. The learned potential PET-MAD searched for the face's reconstruction and the film's placing, and DFT relaxed the lowest that it found, with the ceramic's lower half held and the film's outer layers rigid. There is no dipole correction. Each material's crystal and surface energy, and an insulator's band edges, were calculated once beforehand, and aren't among this design's timed runs.", "check_against_measurements": {"summary": "The work of adhesion was compared with published wetting, mostly read at second hand (Harding 1970, Ogino 1973, Li 1992, Gladkikh 2015, and others). Nearly all is of liquid drops, whose works were divided by 0.78, the median ratio of the liquids' measured tensions to the calculated surface energies. On 46 pairs, changes were 0.73 J/m² off, against 0.84 for predicting none, but changes of substrate alone were no better than predicting none, and Fe, Co and Ni on silica came out about 1 J/m² too low. So the least change is supported only for a change of metal. A single contact angle, fitted to all pairs, does better, at 0.60. Pairs that reacted in the laboratory were left out, though some are allowed here, such as Ti on MgO. The angle was not scored, and the height and the barrier are unchecked. Three pairs that were found later, on Y₂O₃ and BaTiO₃, were missed by 0.4 to 0.6 J/m², and leave those figures nearly as they are. Only 16 of the listed crystals were compared, so the rest are unchecked, as are films of Sb, Bi and compounds.", "properties": {"work of adhesion": {"bar": "missed, with an error in a change of 0.73 J/m² where at most 0.45 was allowed, and 73% of signs right where 80% were needed", "least_change_taken_as_resolved": "0.8 J/m²"}}, "failed": {"a work of adhesion's change between two substrates": "an error in a change of 0.68 J/m², against a bar of 0.45 and 0.60 for predicting no change"}}, "work_of_adhesion_J_per_m2": 0.96, "work_to_part_J_per_m2": 0.96, "work_to_part_before_sides_relax_J_per_m2": 1.08, "work_to_part_by_PET_MAD_J_per_m2": 0.63, "given_back_as_sides_relax_J_per_m2": {"film": 0.05, "ceramic": 0.07}, "contact_angle_degrees": 103, "metal_surface_energy_J_per_m2": 1.24, "ceramic_surface_energy_mean_of_both_faces_J_per_m2": 2.01, "first_layer_above_highest_ceramic_atom_angstrom": 2.45, "first_layer_to_nearest_ceramic_atom": {"Ag–Hf": {"least_angstrom": 2.9, "mean_angstrom": 3.22, "film_atoms": 8, "film_atoms_near_the_least": 6, "near_means_within_angstrom": 0.35}, "Ag–O": {"least_angstrom": 2.48, "mean_angstrom": 2.79, "film_atoms": 8, "film_atoms_near_the_least": 5, "near_means_within_angstrom": 0.35}, "Ag–Si": {"least_angstrom": 3.35, "mean_angstrom": 3.82, "film_atoms": 8, "film_atoms_near_the_least": 3, "near_means_within_angstrom": 0.35}}, "in_the_top_angstrom_of_a_cell_of_the_bare_face": "4 O, 1 Hf and 1 Si", "area_angstrom2": 58.3, "film_principal_strains": [0.0628, -0.0474], "angle_as_laid_between_film_shortest_in_plane_bond_and_face_shortest_repeat_degrees": 0.0, "k_mesh": [5, 3, 1], "electron_barrier_with_HSE06_edges_eV": 3.69, "ceramic_HSE06_gap_on_its_mesh_eV": 7.3, "barrier_range_over_the_middle_atoms_eV": 0.76, "barrier_definition": "The bulk's HSE06 conduction edge, lined up on the electrostatic potential at the slab's middle atoms, less the slab's r²SCAN+rVV10 Fermi level. The range is the span of those atoms' line-ups. That span is between single sites of a thin, relaxed slab, and isn't the mean's error. In 173 test designs the innermost atoms alone moved the mean by at most about 0.25 eV.", "bulk_HSE06_and_r2SCAN_edges_seconds_on_16_CPUs": 36, "structure_relaxed_by_PET_MAD": {"cell_angstrom": [[5.518, 0.0, 0.0], [2.295, 10.556, 0.0], [0.0, 0.0, 27.82]], "elements": ["Hf", "Hf", "O", "O", "O", "O", "O", "O", "O", "O", "Si", "Si", "Si", "Si", "O", "O", "O", "O", "O", "O", "O", "O", "Hf", "Hf", "Hf", "Hf", "O", "O", "O", "O", "O", "O", "O", "O", "Si", "Si", "Si", "Si", "O", "O", "O", "O", "O", "O", "O", "O", "Hf", "Hf", "Ag", "Ag", "Ag", "Ag", "Ag", "Ag", "Ag", "Ag", "Ag", "Ag", "Ag", "Ag", "Ag", "Ag", "Ag", "Ag", "Ag", "Ag", "Ag", "Ag", "Ag", "Ag", "Ag", "Ag", "Ag", "Ag", "Ag", "Ag", "Ag", "Ag", "Ag", "Ag"], "positions_angstrom": [[0.787, 1.461, 5.626], [4.694, 6.739, 5.626], [1.772, 3.197, 5.501], [5.679, 8.475, 5.501], [3.321, 5.29, 5.5], [4.933, 0.012, 5.5], [4.683, 2.662, 5.895], [3.071, 7.94, 5.895], [2.343, 0.309, 6.289], [6.25, 5.587, 6.289], [2.073, 4.594, 6.246], [5.98, 9.872, 6.246], [4.738, 2.62, 7.476], [3.127, 7.898, 7.476], [0.556, 1.631, 7.64], [4.463, 6.909, 7.64], [2.191, 4.507, 7.919], [6.098, 9.785, 7.919], [3.47, 2.039, 8.279], [1.858, 7.317, 8.279], [4.924, 4.003, 8.279], [3.313, 9.281, 8.279], [2.064, 0.515, 8.593], [5.97, 5.793, 8.593], [3.14, 3.804, 9.637], [7.052, 9.081, 9.639], [0.313, 0.296, 10.016], [4.215, 5.568, 10.015], [1.767, 2.262, 10.023], [5.674, 7.533, 10.027], [1.433, 5.065, 10.348], [5.346, 10.349, 10.342], [4.658, 2.679, 10.656], [3.053, 7.963, 10.649], [0.47, 1.698, 10.805], [4.37, 6.972, 10.802], [1.538, 4.987, 12.002], [5.477, 10.26, 11.99], [2.867, 4.014, 12.007], [6.804, 9.291, 11.971], [0.533, 1.647, 12.404], [4.412, 6.909, 12.401], [5.797, 4.32, 12.754], [4.232, 9.586, 12.761], [3.419, 1.101, 12.763], [1.768, 6.397, 12.755], [4.392, 2.873, 12.716], [2.802, 8.146, 12.718], [9.586, 6.522, 15.24], [6.828, 6.596, 15.191], [10.7, 9.178, 15.154], [7.931, 9.234, 15.431], [6.436, 11.809, 15.346], [9.19, 11.888, 14.878], [5.551, 3.968, 15.286], [8.317, 3.875, 15.336], [9.712, 4.958, 17.628], [6.938, 4.973, 17.606], [5.476, 7.614, 17.545], [8.241, 7.554, 17.639], [6.683, 10.236, 17.686], [9.471, 10.299, 17.531], [7.988, 12.844, 17.54], [10.72, 12.868, 17.651], [4.325, 3.312, 19.967], [7.084, 3.312, 19.967], [5.589, 5.95, 19.967], [8.348, 5.95, 19.967], [6.853, 8.589, 19.967], [9.612, 8.589, 19.967], [8.116, 11.228, 19.967], [10.876, 11.228, 19.967], [9.689, 6.83, 22.32], [6.93, 6.83, 22.32], [10.953, 9.469, 22.32], [8.194, 9.469, 22.32], [6.698, 12.108, 22.32], [9.457, 12.108, 22.32], [5.666, 4.191, 22.32], [8.425, 4.191, 22.32]]}, "structure_relaxed_by_DFT": {"cell_angstrom": [[5.518, 0.0, 0.0], [2.295, 10.556, 0.0], [0.0, 0.0, 27.82]], "elements": ["Hf", "Hf", "O", "O", "O", "O", "O", "O", "O", "O", "Si", "Si", "Si", "Si", "O", "O", "O", "O", "O", "O", "O", "O", "Hf", "Hf", "Hf", "Hf", "O", "O", "O", "O", "O", "O", "O", "O", "Si", "Si", "Si", "Si", "O", "O", "O", "O", "O", "O", "O", "O", "Hf", "Hf", "Ag", "Ag", "Ag", "Ag", "Ag", "Ag", "Ag", "Ag", "Ag", "Ag", "Ag", "Ag", "Ag", "Ag", "Ag", "Ag", "Ag", "Ag", "Ag", "Ag", "Ag", "Ag", "Ag", "Ag", "Ag", "Ag", "Ag", "Ag", "Ag", "Ag", "Ag", "Ag"], "positions_angstrom": [[0.787, 1.461, 5.626], [4.694, 6.739, 5.626], [1.772, 3.197, 5.501], [5.679, 8.475, 5.501], [3.321, 5.29, 5.5], [4.933, 0.012, 5.5], [4.683, 2.662, 5.895], [3.071, 7.94, 5.895], [2.343, 0.309, 6.289], [6.25, 5.587, 6.289], [2.073, 4.594, 6.246], [5.98, 9.872, 6.246], [4.738, 2.62, 7.476], [3.127, 7.898, 7.476], [0.556, 1.631, 7.64], [4.463, 6.909, 7.64], [2.191, 4.507, 7.919], [6.098, 9.785, 7.919], [3.47, 2.039, 8.279], [1.858, 7.317, 8.279], [4.924, 4.003, 8.279], [3.313, 9.281, 8.279], [2.064, 0.515, 8.593], [5.97, 5.793, 8.593], [3.147, 3.8, 9.648], [7.058, 9.077, 9.651], [0.312, 0.301, 10.001], [4.215, 5.573, 10.001], [1.764, 2.263, 10.01], [5.672, 7.533, 10.016], [1.433, 5.069, 10.33], [5.341, 10.349, 10.328], [4.658, 2.682, 10.638], [3.055, 7.964, 10.635], [0.466, 1.702, 10.797], [4.368, 6.974, 10.796], [1.543, 4.99, 11.985], [5.479, 10.261, 11.978], [2.874, 4.015, 11.982], [6.813, 9.294, 11.949], [0.525, 1.651, 12.396], [4.407, 6.91, 12.396], [5.8, 4.319, 12.726], [4.241, 9.577, 12.748], [3.419, 1.111, 12.729], [1.776, 6.405, 12.724], [4.397, 2.874, 12.714], [2.806, 8.149, 12.721], [9.593, 6.534, 15.188], [6.841, 6.597, 15.156], [10.683, 9.2, 15.143], [7.916, 9.239, 15.376], [6.446, 11.817, 15.279], [9.195, 11.882, 14.95], [5.573, 3.984, 15.239], [8.34, 3.888, 15.264], [9.719, 4.955, 17.557], [6.952, 4.962, 17.527], [5.476, 7.595, 17.492], [8.244, 7.555, 17.562], [6.642, 10.234, 17.597], [9.43, 10.286, 17.495], [7.961, 12.848, 17.493], [10.694, 12.86, 17.566], [4.31, 3.296, 19.869], [7.07, 3.296, 19.869], [5.574, 5.935, 19.869], [8.333, 5.935, 19.869], [6.838, 8.574, 19.869], [9.597, 8.574, 19.869], [8.102, 11.213, 19.869], [10.861, 11.213, 19.869], [9.674, 6.814, 22.222], [6.915, 6.814, 22.222], [10.938, 9.453, 22.222], [8.179, 9.453, 22.222], [6.683, 12.092, 22.222], [9.442, 12.092, 22.222], [5.651, 4.176, 22.222], [8.411, 4.176, 22.222]]}, "run_times": ["search of a film's placings with PET-MAD (80 atoms): 66 s on 16 vCPUs (AMD EPYC).", "r²SCAN+rVV10 relaxation of a slab, 5 runs (32 to 80 atoms): 63 to 204 s each on 16 vCPUs (AMD EPYC).", "r²SCAN+rVV10 levels of a slab (80 atoms): 85 s on 16 vCPUs (Intel Xeon)."]}